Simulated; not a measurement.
{"fragment": "CH3C(CH2)N", "formula": "C3H5N", "face": "W(110)", "about": "Part of a network of reactions for the thermal atomic layer deposition of W on itself. The slab was cut from the crystal at rev-vdW-DF2's lattice (a = 3.172 Å), and is 6.7 Å thick, with its lowest 50% of atoms held. In rev-vdW-DF2's tests of this slab with Cl, CO and an adatom, a finer k-mesh than the energies' moved an energy of adsorption by up to 0.04 eV (2.1%), a wider cell (where the site was the same) by 0.010 eV (0.5%), and more held layers by 0.02 eV (0.8%), where the percentages are of those energies' mean size.", "method": "Plane-wave PAW DFT. rev-vdW-DF2 made the structures and vibrations, from starts that learned potentials proposed, and r²SCAN+rVV10, optB88-vdW and RPBE are single points on those structures. optB88-vdW is close kin to rev-vdW-DF2, so their agreement shows little, and RPBE has no dispersion, so it binds large fragments too weakly. A star marks what is adsorbed. Each fragment is alone in its cell on a clean face, where a film that grows is crowded and rough. Energies are electronic, with no zero-point energy unless they say so. The slab is W64, with its lowest 32 atoms held, in a cell of 1.14 nm² by 25 Å, with a dipole correction. Its k-mesh is 3×3 for structures and 3×3 for energies, which are extrapolated from a Gaussian smearing of 0.2 eV. Each energy had a search for lower electronic states. rev-vdW-DF2's also tested for a magnet, and the other methods have spin only where it found one. Free molecules and solids were relaxed in rev-vdW-DF2 too, in cells and meshes of their own, and each method has one cutoff for them and the slab. Atoms count as bonded within 1.22 times the sum of their covalent radii plus 0.1 Å, and hollows of different stacking aren't told apart. Wavenumbers are with the slab held still, so by the reduced mass the stretch of a bond to one of its atoms is too low, by up to about half where that atom is much the lighter.", "search": "The learned potential PET-MAD relaxed 112 starts, which were made by docking it at random sites. It then tried 64 changes to the lowest. Another learned potential relaxed 144 more starts. DFT relaxed 3 of the proposed structures.", "known_errors": ["Against 9 binding energies of H, O and small molecules on Ru, Rh and Ir, derived from measurements, the mean absolute error was 0.33 eV (29% of the mean size) in rev-vdW-DF2, 0.49 (43%) in r²SCAN+rVV10, 0.33 (29%) in optB88-vdW and 0.29 (25%) in RPBE. In rev-vdW-DF2, all of them were too strong. RPBE's error is mostly that of NH₃ and two alkanes, which it binds too weakly or not at all. In rev-vdW-DF2, 7 differences between them of over 0.2 eV (0.61 on average) were 25% off, and 100% had the right sign. So rev-vdW-DF2 missed our pass mark (0.2 eV and 25%, with differences under 50% off and 85% right in sign). Trends between faces are barely tested. No measured case had a halogen, a precursor or a large ligand, or was on Mo or a compound.", "A random 75 early fragments were searched again, about three times as hard and from another seed. In rev-vdW-DF2 that found a state over 0.1 eV lower (3% of a mean formation energy) in 6 of them, by at most 0.8 eV. The larger ones among them had had about 50 to 65 starts on PET-MAD, where later ones have 112."], "first_starts_that_became_something_else_on_PET-MAD": {"CH3CNCH2*": 2}, "formation_energy_eV": {"reaction": "3 CH4(g) + NH3(g) → CH3C(CH2)N* + 5 H2(g)", "rev-vdW-DF2": 0.56, "r²SCAN+rVV10": 0.68, "optB88-vdW": 0.63, "RPBE": 2.06, "range": "1.50 eV, 153% of their mean size (0.12 eV without RPBE)", "signs": "agree"}, "in_rev-vdW-DF2": {"bonded": "C to 2 W; H to 1 W; C to 1 W; N to 3 W", "bonds_to_the_slab_Å": {"C1–W(s)": [2.33, 2.4], "H2–W(s)": [2.06], "C4–W(s)": [2.22], "N9–W(s)": [2.07, 2.07, 2.25]}, "own_bonds_Å": {"C1–H2": 1.16, "C1–H3": 1.1, "C1–C4": 1.46, "C4–C5": 1.5, "C5–H6": 1.1, "C5–H7": 1.1, "C5–H8": 1.1, "C4–N9": 1.4}, "bader_charge_e": -1.28, "bader_charges_e": {"C1": -0.37, "H2": -0.02, "H3": 0.04, "C4": 0.25, "C5": 0.04, "H6": 0.02, "H7": 0.02, "H8": 0.02, "N9": -1.29}, "work_function_eV": {"clean": 5.02, "with_it": 4.48}, "d_band_centre_of_the_bonded_atoms_when_clean_eV": 0.0, "largest_move_of_a_slab_atom_Å": 0.11, "wavenumbers_cm-1": "133 153 206 220 290 360 371 483 498 568 698 849 955 985 1017 1084 1219 1247 1351 1372 1419 1425 2355 2912 2986 3024 3027", "poses_and_their_eV_above_it_on_the_structures_mesh": [["C to 2 W; H to 1 W; C to 1 W; N to 3 W", 0.0], ["C to 2 W; C to 1 W; N to 3 W", 0.12], ["C to 3 W; H to 1 W; C to 1 W; N to 3 W", 0.3]], "structure_Å": "C1 0.00 0.00 1.96; H2 1.04 0.49 2.04; H3 -0.02 -0.90 2.59; C4 -1.08 0.96 2.17; C5 -2.05 0.90 3.30; H6 -2.98 1.42 3.04; H7 -2.29 -0.14 3.57; H8 -1.62 1.39 4.19; N9 -0.99 2.08 1.35; W(s) 1.44 0.19 0.05; W(s) -1.36 0.26 0.08; W(s) 0.45 2.83 0.05; W(s) -2.36 2.91 0.04"}, "run_times": ["a search for a fragment's poses with the learned potential PET-MAD (73 atoms): 417 s on 16 vCPUs (Intel Xeon).", "relaxations with a learned potential, and not DFT (73 atoms): 18 s on one shared H100.", "rev-vdW-DF2 relaxation of a slab, 4 runs (64 to 73 atoms): 78 to 258 s each on 16 vCPUs (AMD EPYC, Intel Xeon).", "rev-vdW-DF2 single point on a slab, with a search for lower electronic states, 3 runs (64 to 73 atoms): 122 to 322 s each on 16 vCPUs (AMD EPYC, Intel Xeon).", "r²SCAN+rVV10 single point on a slab, with a search for lower electronic states, 2 runs (64 to 73 atoms): 151 to 211 s each on 16 vCPUs (AMD EPYC).", "optB88-vdW single point on a slab, with a search for lower electronic states, 2 runs (64 to 73 atoms): 45 to 134 s each on 16 vCPUs (AMD EPYC, Intel Xeon).", "RPBE single point on a slab, with a search for lower electronic states, 2 runs (64 to 73 atoms): 29 to 64 s each on 16 vCPUs (AMD EPYC, Intel Xeon).", "rev-vdW-DF2 force constants of an adsorbate by finite differences in the DFT code, 2 runs (73 atoms): 1,271 to 1,594 s each on 16 vCPUs (Intel Xeon)."]}